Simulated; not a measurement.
{"case": "P in place of Si at the interface of HfSi₂(010) on Si(001)", "method": "The results below are calculated by density functional theory, and not measured. Each follows the name of its functional. The learned potential PET-MAD relaxed 249 starting structures. From its lowest, undistorted sites and displacements of the best, r²SCAN in our DFT code (PAW, 500 eV, Gaussian smearing of 0.1 eV) relaxed 22 to 0.02 eV/Å on a shifted 3×3 k-mesh, and gave the listed sites' values on 6×6. The slab has a dipole correction. Its two ends are held, at the distance that PET-MAD's relaxation or else the clean cell gave, unless r²SCAN's stress across it was over 0.3 GPa and so reset that. HSE06, also in our DFT code, ran on the whole cell at r²SCAN's structures. Its value is its difference from r²SCAN on 4×4, added to r²SCAN's. Taking that on 3×3 instead moves the energies and shifts that are given by up to 0.02 eV. For 1 of HSE06's sites our DFT code warned that a state with a gap or unpaired electrons might lie lower, which wasn't pursued. Band edges are the bulk crystal's in the same functional, placed in the cell by the potential at its atoms. For the lower density, only each region's lowest site, and any undistorted rival of a distorted one, were relaxed again by r²SCAN in a wider cell, with spin where they had it and values on 2×2. The meshes leave a change of under about 0.03 eV between the densities unresolved. A site has spin only where a moment is given. Nothing has spin–orbit coupling.", "check_against_measurements": "This method failed its check against measurements: r²SCAN missed 14 segregation and partition energies at silicides and germanides by 0.46 eV (root mean square), against 0.28 eV for guessing zero, though nearly all of those rest on one study each and about half weren't at equilibrium. Its shifts at the lowest site missed 22 measured changes in the effective barrier, mostly at unknown densities of dopant, by 0.26 eV, against 0.29 eV for guessing no change, and had the right sign for only 11 of the 15 that were 0.1 eV or more. No measurement tested the segregation energy from the semiconductor's interior, which site is lowest, the barriers themselves, or any value in HSE06 or at the lower density.", "numerical_checks": "In 24 cases at contacts, r²SCAN single points in VASP came within 0.08 eV of our DFT code's for one segregation energy each and any shift, and a finer k-mesh moved those by up to 0.04 eV. A longer search found no lower site for that energy but for a form of Se in Si that only a dense sheet can take. A slab thinner by a fifth moved four dopants' energies at one contact by up to 0.07 eV from the semiconductor's interior and 0.13 eV from the metal's.", "limits": "This is one ordered interface at 0 K, with one dopant atom in each cell. It has no steps, dislocations, vacancies, clusters or second phases, which can dominate a real sample, and nothing tests whether so much of the dopant would dissolve.", "interface": "Calculated figures here are r²SCAN's, unless another method is named. HfSi₂ (C49, space group Cmcm, with a = 3.66, b = 14.59 and c = 3.64 Å before straining) is laid with its (010) face on Si(001), and its [1 0 0] direction along the semiconductor's [1 1 0]. The semiconductor has r²SCAN's own lattice, and the contact is strained to fit it, by +5.3% along that direction and +5.7% across it. That leaves it under a mean tension of 8.8 GPa, which a relaxed film lacks. That stress lowers a dopant's energy inside the contact by about 0.28 eV for each 5 Å³ that it adds, and does the opposite for one that shrinks the crystal. This orientation was picked because it fits a small cell, and needn't be the one in which a real film grows. The Si ends in a plane of 4 Si, with 2 bonds between those atoms. The next plane has 4 Hf, and the one over it 4 Si. The bonds from the semiconductor to the contact, up to 1.2 times the sum of the covalent radii, are 12 Si–Hf of 2.75 to 2.96 Å and 4 Si–Si of 2.64 Å. The slab has 30 Å of the semiconductor under 15 Å of the contact. The contact's far face is held on the strained crystal's sites, and is bare. Hydrogen closes every bond of the semiconductor's far face. The learned potential PET-MAD searched over where each crystal ends and how the two lie, with single atoms of Hf and Si added or removed, and r²SCAN relaxed 7 of its lowest structures. The lowest of those was taken. Short anneals with that potential then found no lower arrangement of the same atoms. The search may have missed a lower structure, and kept only abrupt ones, so any mixing or further reaction of the two crystals is left out. The structure wasn't compared with a measured one.", "definitions": "The segregation energy is that of the cell with P on the lowest site found at the interface, less that with it on the lowest found in one side's interior, both in place of Si. It is negative where the dopant prefers the interface, which reaches from about 3.7 Å under the boundary to 4.6 Å over it. The boundary is the height at which Si, below, meets HfSi₂. The energies in sites count from that lowest site at the interface. Every cell is neutral and has one dopant, so in an interior too the dopants form a sheet. Its carriers can pass to the other side, 1 to 2 nm away, so that reference isn't a bulk crystal's at a set Fermi level. The shift is the doped cell's barrier for electrons less the clean cell's, from the electrostatic potential at the deep atoms of each side, so that it includes any band bending in the first 1 to 2 nm. The barrier for holes changes by as much the other way. A barrier lies between the Fermi level and a band edge of bulk Si, and is negative where the Fermi level is in that band. P was also tried in place of Hf or as an interstitial, with DFT only where the potential put that near the lowest. Sites that replace different atoms are compared at the chemical potentials that the crystals Si and HfSi₂ set.", "warnings": ["In r²SCAN the fit leaves HfSi₂ under a mean tension of 8.8 GPa, which can move a misfitting dopant's energy there by tenths of an eV from a relaxed film's.", "Some of these results are doubtful; see the notes after them."], "dopant_density_in_1e14_per_cm2": 1.69, "segregation_energy_eV": {"from the interior of Si": {"r2SCAN": -0.71, "HSE06": -0.86}, "from the interior of HfSi₂": {"r2SCAN": -0.13, "HSE06": -0.2}}, "electron_barrier_shift_eV": {"r2SCAN": -0.05, "HSE06": -0.07}, "lowest_site_at_the_interface": {"relaxed_in": "r2SCAN", "place": "the third atomic layer of HfSi₂", "sort": "in place of Si", "height_over_the_boundary_A": 2.7, "neighbours": "2 Si at 2.64 to 2.66 Å and 6 Hf at 2.69 to 2.83 Å", "replaces_atom": 104}, "partition_energy_eV": {"inside HfSi₂ less inside Si": {"r2SCAN": -0.58, "HSE06": -0.66}}, "barriers_eV": {"r2SCAN": {"clean": {"for electrons": 0.15, "for holes": 0.63}, "doped": {"for electrons": 0.1, "for holes": 0.68}}, "HSE06": {"clean": {"for electrons": 0.28, "for holes": 0.88}, "doped": {"for electrons": 0.21, "for holes": 0.95}}}, "at_a_lower_density_in_r2SCAN": {"dopant_density_in_1e14_per_cm2": 0.42, "segregation_energy_eV": {"from the interior of Si": -0.77, "from the interior of HfSi₂": -0.22}, "electron_barrier_shift_eV": -0.02, "neighbours_at_the_interface": "6 Hf at 2.68 to 2.81 Å and 2 Si at 2.78 Å"}, "sites": [{"relaxed_in": "r2SCAN", "place": "the interior of Si", "sort": "in place of Si", "height_over_the_boundary_A": -15.8, "neighbours": "4 Si at 2.36 Å", "replaces_atom": 44, "counts_as_the_interface": false, "energy_eV": {"r2SCAN": 0.71, "HSE06": 0.86}, "raises_the_upper_ends_levels_against_the_lowers_by_eV": {"r2SCAN": 0.21}}, {"relaxed_in": "r2SCAN", "place": "the seventh atomic layer of Si", "sort": "in place of Si", "height_over_the_boundary_A": -9.0, "neighbours": "4 Si at 2.36 Å", "replaces_atom": 49, "counts_as_the_interface": false, "energy_eV": {"r2SCAN": 0.69}, "raises_the_upper_ends_levels_against_the_lowers_by_eV": {"r2SCAN": 0.17}}, {"relaxed_in": "r2SCAN", "place": "the third atomic layer of Si", "sort": "in place of Si", "height_over_the_boundary_A": -3.6, "neighbours": "4 Si at 2.32 to 2.38 Å", "replaces_atom": 86, "counts_as_the_interface": true, "energy_eV": {"r2SCAN": 0.48, "HSE06": 0.55}, "electron_barrier_shift_eV": {"r2SCAN": -0.2, "HSE06": -0.32}}, {"relaxed_in": "r2SCAN", "place": "the first atomic layer of Si", "sort": "in place of Si", "height_over_the_boundary_A": -1.1, "neighbours": "3 Si at 2.27 to 2.33 Å and 2 Hf at 2.72 Å", "replaces_atom": 88, "counts_as_the_interface": true, "energy_eV": {"r2SCAN": 0.17}, "electron_barrier_shift_eV": {"r2SCAN": -0.09}}, {"relaxed_in": "r2SCAN", "place": "the second atomic layer of HfSi₂", "sort": "in place of Si", "height_over_the_boundary_A": 0.4, "neighbours": "4 Hf at 2.63 to 2.64 Å", "replaces_atom": 102, "moved_off_that_site_A": 0.7, "counts_as_the_interface": true, "energy_eV": {"r2SCAN": 0.11, "HSE06": 0.15}, "electron_barrier_shift_eV": {"r2SCAN": -0.05, "HSE06": -0.06}}, {"relaxed_in": "r2SCAN", "place": "the third atomic layer of HfSi₂", "sort": "in place of Si", "height_over_the_boundary_A": 2.7, "neighbours": "2 Si at 2.64 to 2.66 Å and 6 Hf at 2.69 to 2.83 Å", "replaces_atom": 104, "counts_as_the_interface": true, "energy_eV": {"r2SCAN": 0.0, "HSE06": 0.0}, "electron_barrier_shift_eV": {"r2SCAN": -0.05, "HSE06": -0.07}}, {"relaxed_in": "r2SCAN", "place": "the third atomic layer of HfSi₂", "sort": "in place of Si", "height_over_the_boundary_A": 2.8, "neighbours": "2 Si at 2.49 to 2.50 Å and 6 Hf at 2.73 to 2.80 Å", "replaces_atom": 110, "counts_as_the_interface": true, "energy_eV": {"r2SCAN": 0.19}, "electron_barrier_shift_eV": {"r2SCAN": -0.03}}, {"relaxed_in": "r2SCAN", "place": "the interior of HfSi₂", "sort": "in place of Si", "height_over_the_boundary_A": 5.6, "neighbours": "4 Hf at 2.75 to 2.77 Å and 1 Si at 2.77 Å", "replaces_atom": 105, "counts_as_the_interface": false, "energy_eV": {"r2SCAN": 0.14}}, {"relaxed_in": "r2SCAN", "place": "the interior of HfSi₂", "sort": "in place of Si", "height_over_the_boundary_A": 5.6, "neighbours": "4 Hf at 2.77 Å", "replaces_atom": 111, "counts_as_the_interface": false, "energy_eV": {"r2SCAN": 0.13, "HSE06": 0.2}}], "change_in_an_electrons_potential_energy": {"about": "In r²SCAN, with the dopant on that lowest site: the median over the other atoms in slices of 4 Å, against the deep atoms of Si.", "height_over_the_boundary_A": [-29, -26, -23, -18, -14, -10, -6, -2, 2, 6, 10, 14], "eV": [0.0, 0.0, 0.0, 0.0, 0.0, 0.0, 0.0, 0.01, 0.02, 0.05, 0.06, 0.05]}, "structures": {"about": "Cartesian positions in Å, both relaxed in r²SCAN. The doped one has the lowest site at the interface, and began from PET-MAD's relaxed structure. Atoms count from 1.", "cell": [[7.6993, 0.0, 0.0], [0.0, 7.6993, 0.0], [0.0, 0.0, 60.3765]], "boundary_z": 38.54, "held_atoms": [1, 2, 9, 10, 17, 18, 25, 26, 33, 34, 35, 36, 37, 38, 39, 40, 128, 129, 136, 137, 144, 145, 152, 153], "clean": ["Si 1.606 5.770 7.875", "Si 1.954 7.694 9.160", "Si 3.875 3.845 10.519", "Si 3.838 5.770 11.879", "Si 5.763 1.921 13.240", "Si 5.766 3.845 14.601", "Si 7.691 7.695 15.962", "Si 7.691 1.921 17.324", "Si 1.605 1.920 7.875", "Si 1.954 3.845 9.160", "Si 3.875 7.695 10.519", "Si 3.838 1.921 11.879", "Si 5.763 5.770 13.240", "Si 5.766 7.695 14.601", "Si 7.691 3.845 15.962", "Si 7.691 5.770 17.323", "Si 5.456 5.770 7.874", "Si 5.803 7.695 9.159", "Si 0.025 3.845 10.519", "Si 7.687 5.770 11.879", "Si 1.913 1.921 13.239", "Si 1.916 3.845 14.601", "Si 3.841 7.695 15.962", "Si 3.841 1.921 17.324", "Si 5.455 1.921 7.874", "Si 5.804 3.845 9.159", "Si 0.025 7.695 10.519", "Si 7.687 1.920 11.879", "Si 1.913 5.770 13.240", "Si 1.916 7.695 14.601", "Si 3.841 3.845 15.962", "Si 3.841 5.770 17.323", "H 0.133 5.771 7.672", "H 2.173 5.770 6.502", "H 2.171 1.922 6.502", "H 0.132 1.921 7.674", "H 6.021 5.772 6.500", "H 3.982 5.769 7.673", "H 3.981 1.922 7.673", "H 6.020 1.919 6.500", "Si 1.917 5.771 18.685", "Si 1.917 7.695 20.046", "Si 3.842 3.846 21.408", "Si 3.842 5.771 22.770", "Si 5.767 1.921 24.130", "Si 5.767 3.845 25.492", "Si 7.692 7.698 26.854", "Si 7.692 1.921 28.219", "Si 1.918 5.771 29.572", "Si 1.918 7.691 30.938", "Si 3.843 3.849 32.299", "Si 1.916 1.921 18.685", "Si 1.917 3.846 20.046", "Si 3.842 7.695 21.408", "Si 3.842 1.921 22.769", "Si 5.767 5.771 24.132", "Si 5.767 7.697 25.493", "Si 7.692 3.844 26.854", "Si 7.692 5.771 28.212", "Si 1.918 1.922 29.582", "Si 1.918 3.852 30.938", "Si 3.843 7.694 32.299", "Si 5.766 5.771 18.685", "Si 5.766 7.695 20.046", "Si 7.691 3.846 21.408", "Si 7.691 5.771 22.770", "Si 1.917 1.921 24.130", "Si 1.917 3.845 25.492", "Si 3.842 7.698 26.854", "Si 3.843 1.921 28.219", "Si 5.768 5.771 29.572", "Si 5.768 7.691 30.938", "Si 7.693 3.850 32.299", "Si 5.766 1.921 18.685", "Si 5.767 3.846 20.046", "Si 7.691 7.695 21.408", "Si 7.692 1.921 22.769", "Si 1.917 5.771 24.132", "Si 1.918 7.697 25.493", "Si 3.842 3.844 26.854", "Si 3.843 5.771 28.212", "Si 5.768 1.922 29.582", "Si 5.768 3.852 30.938", "Si 7.693 7.694 32.299", "Si 3.843 5.771 33.668", "Si 5.768 1.922 35.003", "Si 5.768 3.859 36.389", "Si 7.693 0.765 37.524", "Si 3.843 1.922 33.651", "Si 5.768 5.772 35.034", "Si 5.768 7.685 36.388", "Si 7.693 3.079 37.524", "Si 7.693 5.772 33.668", "Si 1.919 1.922 35.003", "Si 1.919 3.859 36.389", "Si 3.843 0.765 37.524", "Si 7.693 1.922 33.651", "Si 1.918 5.772 35.034", "Si 1.919 7.685 36.388", "Si 3.843 3.078 37.524", "Hf 5.768 0.003 39.339", "Si 3.844 5.771 39.687", "Hf 3.845 3.861 42.134", "Si 5.769 5.771 41.339", "Si 3.845 5.771 44.173", "Si 5.770 3.844 44.168", "Hf 5.768 3.840 39.340", "Si 3.844 1.921 39.880", "Hf 3.845 7.681 42.134", "Si 5.769 1.922 41.441", "Si 3.845 1.922 44.180", "Si 5.769 0.000 44.168", "Hf 1.919 0.003 39.339", "Si 7.693 5.771 39.689", "Hf 7.694 3.861 42.134", "Si 1.920 5.771 41.339", "Si 7.695 5.771 44.173", "Si 1.920 3.844 44.168", "Hf 1.919 3.840 39.340", "Si 7.694 1.921 39.880", "Hf 7.694 7.681 42.134", "Si 1.920 1.922 41.441", "Si 7.695 1.922 44.180", "Si 1.920 0.000 44.168", "Hf 5.770 5.772 46.241", "Si 3.846 3.846 46.912", "Hf 3.846 1.922 49.110", "Hf 5.772 3.848 53.197", "Si 3.847 1.923 53.877", "Si 5.771 3.848 48.472", "Si 3.847 3.848 51.180", "Si 5.771 1.923 51.184", "Hf 5.770 1.922 46.235", "Si 3.846 7.697 46.912", "Hf 3.846 5.772 49.110", "Hf 5.772 7.697 53.197", "Si 3.847 5.773 53.877", "Si 5.771 7.696 48.472", "Si 3.847 7.696 51.180", "Si 5.771 5.773 51.183", "Hf 1.921 5.772 46.241", "Si 7.695 3.846 46.912", "Hf 7.696 1.922 49.110", "Hf 1.922 3.848 53.197", "Si 7.697 1.923 53.877", "Si 1.921 3.848 48.472", "Si 7.696 3.848 51.180", "Si 1.921 1.923 51.184", "Hf 1.921 1.922 46.235", "Si 7.695 7.697 46.912", "Hf 7.696 5.772 49.110", "Hf 1.922 7.697 53.197", "Si 7.697 5.773 53.877", "Si 1.921 7.696 48.472", "Si 7.696 7.696 51.180", "Si 1.921 5.773 51.183"], "doped": ["Si 1.606 5.770 7.867", "Si 1.954 7.694 9.153", "Si 3.875 3.845 10.513", "Si 3.838 5.770 11.874", "Si 5.763 1.920 13.235", "Si 5.767 3.845 14.597", "Si 7.691 7.695 15.959", "Si 7.692 1.921 17.321", "Si 1.605 1.920 7.868", "Si 1.954 3.845 9.153", "Si 3.874 7.695 10.513", "Si 3.838 1.920 11.873", "Si 5.763 5.770 13.235", "Si 5.767 7.695 14.597", "Si 7.691 3.845 15.959", "Si 7.692 5.770 17.320", "Si 5.456 5.770 7.866", "Si 5.803 7.695 9.152", "Si 0.025 3.845 10.513", "Si 7.688 5.770 11.874", "Si 1.914 1.920 13.235", "Si 1.917 3.845 14.597", "Si 3.842 7.695 15.959", "Si 3.842 1.921 17.321", "Si 5.455 1.921 7.867", "Si 5.804 3.845 9.152", "Si 0.024 7.695 10.513", "Si 7.688 1.920 11.873", "Si 1.913 5.770 13.235", "Si 1.917 7.695 14.597", "Si 3.842 3.845 15.959", "Si 3.842 5.770 17.320", "H 0.133 5.771 7.665", "H 2.173 5.770 6.494", "H 2.171 1.922 6.495", "H 0.132 1.921 7.666", "H 6.021 5.772 6.493", "H 3.982 5.769 7.666", "H 3.981 1.922 7.666", "H 6.020 1.919 6.493", "Si 1.917 5.771 18.682", "Si 1.918 7.695 20.045", "Si 3.843 3.848 21.407", "Si 3.842 5.772 22.770", "Si 5.767 1.923 24.129", "Si 5.766 3.847 25.493", "Si 7.691 7.702 26.855", "Si 7.690 1.925 28.222", "Si 1.915 5.776 29.572", "Si 1.915 7.693 30.940", "Si 3.839 3.857 32.302", "Si 1.917 1.921 18.683", "Si 1.918 3.846 20.045", "Si 3.843 7.696 21.407", "Si 3.842 1.922 22.768", "Si 5.767 5.773 24.133", "Si 5.767 7.700 25.493", "Si 7.691 3.847 26.855", "Si 7.690 5.775 28.212", "Si 1.916 1.926 29.586", "Si 1.915 3.859 30.940", "Si 3.839 7.694 32.302", "Si 5.767 5.771 18.682", "Si 5.767 7.695 20.045", "Si 7.692 3.848 21.407", "Si 7.692 5.772 22.770", "Si 1.917 1.924 24.129", "Si 1.917 3.847 25.493", "Si 3.842 7.702 26.855", "Si 3.841 1.925 28.222", "Si 5.765 5.776 29.572", "Si 5.764 7.693 30.941", "Si 7.689 3.858 32.302", "Si 5.767 1.921 18.683", "Si 5.767 3.846 20.045", "Si 7.692 7.696 21.407", "Si 7.692 1.922 22.768", "Si 1.918 5.773 24.133", "Si 1.917 7.700 25.493", "Si 3.842 3.847 26.855", "Si 3.840 5.775 28.212", "Si 5.765 1.927 29.587", "Si 5.764 3.860 30.941", "Si 7.689 7.694 32.302", "Si 3.836 5.775 33.679", "Si 5.763 1.925 34.996", "Si 5.764 3.853 36.383", "Si 7.682 0.763 37.537", "Si 3.837 1.926 33.646", "Si 5.764 5.774 35.041", "Si 5.764 7.693 36.383", "Si 7.682 3.082 37.536", "Si 7.691 5.776 33.679", "Si 1.913 1.926 34.996", "Si 1.914 3.848 36.392", "Si 3.845 0.763 37.537", "Si 7.688 1.926 33.646", "Si 1.914 5.775 35.052", "Si 1.914 7.701 36.392", "Si 3.844 3.082 37.534", "Hf 5.763 -0.042 39.371", "Si 3.784 5.771 39.520", "Hf 3.861 3.880 42.134", "P 5.773 5.769 41.284", "Si 3.849 5.772 44.188", "Si 5.776 3.852 44.177", "Hf 5.763 3.886 39.369", "Si 3.851 1.922 39.911", "Hf 3.861 7.664 42.135", "Si 5.774 1.922 41.468", "Si 3.850 1.922 44.170", "Si 5.775 -0.008 44.177", "Hf 1.914 0.019 39.345", "Si 7.742 5.771 39.524", "Hf 7.690 3.880 42.134", "Si 1.920 5.771 41.313", "Si 7.700 5.773 44.187", "Si 1.926 3.844 44.162", "Hf 1.914 3.824 39.344", "Si 7.683 1.923 39.911", "Hf 7.690 7.666 42.136", "Si 1.925 1.922 41.462", "Si 7.700 1.924 44.171", "Si 1.926 0.002 44.162", "Hf 5.775 5.772 46.251", "Si 3.849 3.845 46.919", "Hf 3.848 1.923 49.110", "Hf 5.772 3.848 53.197", "Si 3.847 1.923 53.877", "Si 5.773 3.847 48.481", "Si 3.848 3.849 51.181", "Si 5.773 1.923 51.185", "Hf 5.775 1.923 46.230", "Si 3.849 7.700 46.919", "Hf 3.846 5.772 49.111", "Hf 5.772 7.697 53.197", "Si 3.847 5.773 53.877", "Si 5.773 7.697 48.480", "Si 3.848 7.695 51.181", "Si 5.773 5.773 51.185", "Hf 1.925 5.772 46.237", "Si 7.700 3.844 46.919", "Hf 7.697 1.923 49.110", "Hf 1.922 3.848 53.197", "Si 7.697 1.923 53.877", "Si 1.923 3.847 48.479", "Si 7.697 3.849 51.181", "Si 1.923 1.923 51.186", "Hf 1.925 1.923 46.230", "Si 7.700 7.700 46.918", "Hf 7.699 5.772 49.111", "Hf 1.922 7.697 53.197", "Si 7.697 5.773 53.877", "Si 1.923 7.698 48.479", "Si 7.697 7.695 51.181", "Si 1.923 5.773 51.186"]}, "notes_on_the_results": {"warnings": ["On some of the other sites r²SCAN's Fermi level reaches a band edge, which limits their shifts."]}, "run_times": ["r²SCAN relaxation in our DFT code, 23 runs (156 to 157 atoms): 183 to 390 s each on 16 vCPUs (AMD EPYC, Intel Xeon).", "search of the dopant's sites with the learned potential PET-MAD (156 atoms): 701 s on 16 vCPUs (AMD EPYC).", "r²SCAN single point in our DFT code, 26 runs (2 to 156 atoms): 3 to 546 s each on 16 vCPUs (AMD EPYC).", "run in our DFT code that needed a larger machine, 10 runs (156 to 624 atoms): 159 to 1,040 s each on 32 vCPUs (AMD EPYC).", "HSE06 single point in our DFT code, 6 runs (156 atoms): 494 to 636 s each on 60 vCPUs (Intel Xeon).", "HSE06 single point in our DFT code, 6 runs (156 atoms): 278 to 399 s each on 32 vCPUs (AMD EPYC).", "run in our DFT code that needed a larger machine, 4 runs (624 atoms): 930 to 1,440 s each on 60 vCPUs (Intel Xeon).", "r²SCAN relaxation in our DFT code, 4 runs (624 atoms): 742 to 1,387 s each on 60 vCPUs (Intel Xeon).", "r²SCAN single point in our DFT code, 4 runs (624 atoms): 341 to 764 s each on 60 vCPUs (Intel Xeon).", "r²SCAN band edges of a bulk crystal in our DFT code, 2 runs (2 atoms): 5 s each on 16 vCPUs (AMD EPYC).", "HSE06 band edges of a bulk crystal in our DFT code (2 atoms): 7 s on 16 vCPUs (AMD EPYC)."]}